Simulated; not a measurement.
{"material": "amorphous Si₇₄Mg₁₉B₇ oxide", "family": "silicate glasses and oxynitrides", "design": {"base": "Si", "second": "Mg", "second_percent": 19, "third": "B", "third_percent": 7, "fourth": null, "fourth_percent": 0, "nitrogen": 0}, "nominal_atomic_percent": {"B": 2.52, "Mg": 6.85, "O": 63.96, "Si": 26.67}, "method": "One cell of this glass, which learned potentials quenched from the melt and DFT then relaxed. One cell's values scatter about the glass's. Springs kept the hot anions from pairing. So fast a quench leaves more disorder than a real glass has, and the composition may really crystallise or unmix. VASP then calculated the cells in r²SCAN+rVV10 at one k-point, without spin. A cell counts as relaxed if no force is over 0.15 eV/Å. A learned potential proposes how the ions follow a strain or a field, and directions in which it slides are pinned. That can leave one cell's modulus a fifth too high. The moduli are Voigt's averages, an upper bound. Neighbours are counted within 1.32 times the cation's usual distance to its three nearest anions, and their means are over the cations. The mean bond length averages each kind of bond's median. The formation energy is from the elements' crystals and molecules, whose runs had their own cutoff and k-meshes, with no correction. The electrons' responses are plain r²SCAN's. The spectrum is of independent electrons on a finer mesh, with the empty bands raised by HSE06's shift. Tauc's line is fitted where α is 30,000 to 200,000 per cm, and no gap is given where it ends well below the cells' lowest transitions. The index is at 633 nm, from ε∞ in a finite field, with that spectrum's dispersion.", "check_against_measurements": {"summary": "Against measurements on dense films and bulk glasses of oxides and oxynitrides, this method's mean error, and its root-mean-square error in a change, were: density 1% low and 5% (45 cases); Young's modulus 18% low and 21% (29 cases); index 1% high and 3% (34 cases); dielectric constant κ 3% low and 37% (76 cases); Tauc gap 13% low and 23% (31 cases, and 1 with no value). Over amorphous materials of all sorts, they were 1% high and 2% for 50 bond lengths, and 1% high and 13% for 53 coordination numbers. No formation energy or thermal conductivity was compared.", "properties": {"density": {"bar": "met", "least_change_taken_as_resolved": "12%"}, "Young's modulus": {"bar": "missed, with an error in a change of 21% (23% among films), against a bar of 11% and 64% for predicting no change", "least_change_taken_as_resolved": "26%"}, "refractive index": {"bar": "missed, with an error in a change of 4.1% among films, against a bar of 3.5% and 19% for predicting no change", "least_change_taken_as_resolved": "7%"}, "dielectric constant κ": {"bar": "missed, with an error in a change of 37% (45% among films), against a bar of 15% and 90% for predicting no change", "least_change_taken_as_resolved": "57%"}, "Tauc gap": {"bar": "missed, with an error in a change of 23%, against a bar of 9% and 39% for predicting no change", "least_change_taken_as_resolved": "26%"}, "mean bond length": {"bar": "missed, with an error in a change of 2.7% among films, against a bar of 2% and 22% for predicting no change", "least_change_taken_as_resolved": "4%"}, "mean coordination number": {"bar": "missed, with an error in a change of 13% (15% among films), against a bar of 10% and 69% for predicting no change", "least_change_taken_as_resolved": "17%"}}}, "atoms_in_the_cell": {"B": 2, "Mg": 7, "O": 64, "Si": 27}, "density_g_per_cm3": 2.24, "youngs_modulus_gpa": 69.933, "mean_coordination": 4.028, "mean_bond_length_angstrom": 1.686, "formation_energy_ev_per_atom": -2.942, "static_dielectric_constant": 4.464, "refractive_index": 1.478, "tauc_gap_ev": 6.545, "bulk_modulus_gpa": 47.529, "shear_modulus_gpa": 27.867, "electronic_dielectric_constant": 2.159, "hse06_gap_between_levels_at_gamma_ev": 5.158, "failures": [], "structure_from_the_learned_potential": {"cubic_cell_side_angstrom": 11.369, "positions_angstrom": {"B": [[8.716, 7.776, 6.161], [8.73, 9.989, 2.405]], "Mg": [[4.162, 10.496, 0.396], [4.718, 0.662, 5.778], [7.609, 0.178, 0.299], [7.557, 2.622, 6.713], [1.533, 0.95, 1.64], [2.835, 4.119, 0.509], [6.675, 10.762, 7.534]], "O": [[7.897, 10.165, 3.434], [4.768, 11.056, 7.566], [4.335, 0.947, 3.895], [6.019, 8.528, 4.206], [8.265, 8.958, 5.696], [3.073, 5.697, 7.003], [9.092, 11.186, 1.732], [6.404, 1.741, 1.036], [6.656, 6.058, 3.72], [2.61, 6.001, 4.388], [8.969, 6.355, 1.185], [2.158, 2.732, 10.247], [7.817, 3.985, 1.44], [1.64, 0.332, 11.254], [10.776, 1.836, 1.996], [0.147, 6.602, 3.67], [10.5, 4.281, 1.13], [11.29, 3.952, 3.581], [5.842, 2.299, 5.866], [6.455, 10.796, 5.579], [1.343, 2.906, 7.729], [3.672, 9.767, 9.641], [3.065, 7.234, 9.184], [8.513, 3.22, 8.509], [9.189, 8.841, 1.875], [3.511, 8.378, 0.344], [5.499, 7.926, 10.081], [8.242, 1.942, 2.971], [2.842, 1.18, 6.231], [7.288, 4.185, 5.373], [9.187, 5.424, 3.999], [7.955, 6.629, 6.008], [2.125, 7.939, 2.622], [0.353, 1.844, 5.63], [4.64, 3.587, 0.272], [4.508, 7.078, 2.497], [1.551, 3.045, 1.593], [7.205, 9.595, 8.874], [0.792, 6.805, 7.796], [0.592, 10.535, 5.588], [2.493, 9.682, 7.254], [2.664, 5.937, 0.907], [3.094, 10.136, 4.668], [1.542, 8.165, 5.274], [11.011, 3.528, 9.588], [4.172, 1.085, 10.919], [10.225, 0.423, 4.059], [4.66, 4.607, 5.151], [9.88, 5.474, 8.218], [3.157, 10.961, 1.982], [1.521, 0.577, 3.583], [8.593, 1.213, 10.437], [2.587, 0.543, 8.816], [6.828, 7.801, 1.797], [11.006, 5.325, 5.898], [6.208, 10.208, 11.324], [8.008, 8.257, 10.935], [7.548, 1.088, 7.878], [8.858, 4.734, 10.534], [9.948, 7.668, 6.731], [5.994, 3.261, 3.258], [6.291, 2.337, 9.85], [2.24, 3.675, 5.468], [1.849, 4.994, 9.295]], "Si": [[5.791, 3.514, 4.847], [5.331, 2.281, 11.161], [7.091, 9.623, 4.755], [7.765, 1.859, 9.273], [3.919, 8.217, 10.108], [6.718, 9.034, 10.248], [3.178, 7.258, 1.56], [7.788, 5.624, 4.766], [2.22, 6.207, 8.283], [1.21, 3.518, 9.171], [1.794, 2.334, 6.277], [8.252, 7.773, 1.068], [3.132, 4.994, 5.528], [2.581, 1.132, 10.302], [0.349, 0.508, 4.745], [0.069, 3.369, 2.073], [9.607, 4.24, 9.208], [1.625, 7.214, 3.974], [9.027, 4.814, 0.758], [3.399, 10.639, 8.222], [3.178, 11.332, 3.538], [1.958, 9.662, 5.729], [5.954, 7.373, 3.071], [9.565, 1.056, 2.734], [10.76, 6.329, 7.162], [7.063, 2.762, 2.177], [10.782, 5.314, 4.289]]}}, "structure_relaxed_by_dft": {"cubic_cell_side_angstrom": 11.353, "positions_angstrom": {"B": [[8.699, 7.776, 6.144], [8.708, 9.974, 2.406]], "Mg": [[4.17, 10.481, 0.397], [4.707, 0.657, 5.782], [7.602, 0.173, 0.288], [7.519, 2.639, 6.721], [1.532, 0.951, 1.64], [2.84, 4.109, 0.526], [6.675, 10.751, 7.516]], "O": [[7.862, 10.165, 3.422], [4.772, 11.05, 7.572], [4.32, 0.977, 3.9], [5.991, 8.521, 4.196], [8.234, 8.958, 5.685], [3.069, 5.694, 6.98], [9.071, 11.171, 1.718], [6.395, 1.732, 1.034], [6.653, 6.054, 3.701], [2.576, 5.974, 4.363], [8.951, 6.342, 1.21], [2.155, 2.731, 10.242], [7.811, 3.968, 1.433], [1.652, 0.321, 11.245], [10.77, 1.828, 1.998], [0.121, 6.605, 3.653], [10.495, 4.271, 1.138], [11.292, 3.939, 3.588], [5.805, 2.3, 5.877], [6.421, 10.796, 5.566], [1.348, 2.886, 7.723], [3.678, 9.754, 9.639], [3.073, 7.223, 9.166], [8.501, 3.23, 8.494], [9.178, 8.822, 1.899], [3.511, 8.368, 0.348], [5.5, 7.893, 10.076], [8.239, 1.937, 2.974], [2.822, 1.147, 6.22], [7.265, 4.173, 5.368], [9.172, 5.384, 3.997], [7.947, 6.622, 5.988], [2.11, 7.931, 2.611], [0.344, 1.843, 5.616], [4.646, 3.602, 0.269], [4.491, 7.061, 2.493], [1.565, 3.035, 1.599], [7.19, 9.555, 8.836], [0.8, 6.821, 7.781], [0.6, 10.517, 5.596], [2.505, 9.655, 7.253], [2.646, 5.93, 0.891], [3.099, 10.122, 4.668], [1.54, 8.148, 5.266], [10.993, 3.516, 9.573], [4.173, 1.088, 10.905], [10.212, 0.394, 4.045], [4.652, 4.619, 5.129], [9.878, 5.479, 8.204], [3.17, 10.941, 1.983], [1.518, 0.565, 3.577], [8.588, 1.237, 10.437], [2.582, 0.542, 8.806], [6.808, 7.811, 1.787], [11.009, 5.325, 5.889], [6.205, 10.187, 11.296], [8.011, 8.247, 10.923], [7.54, 1.091, 7.867], [8.852, 4.743, 10.521], [9.937, 7.672, 6.707], [5.987, 3.253, 3.254], [6.283, 2.344, 9.83], [2.248, 3.652, 5.457], [1.846, 4.986, 9.266]], "Si": [[5.767, 3.503, 4.841], [5.33, 2.287, 11.146], [7.061, 9.621, 4.743], [7.763, 1.865, 9.259], [3.922, 8.199, 10.1], [6.721, 9.007, 10.223], [3.165, 7.247, 1.556], [7.772, 5.61, 4.757], [2.219, 6.205, 8.262], [1.206, 3.509, 9.158], [1.788, 2.32, 6.268], [8.244, 7.763, 1.075], [3.121, 4.985, 5.506], [2.581, 1.132, 10.29], [0.345, 0.497, 4.742], [0.079, 3.359, 2.078], [9.596, 4.248, 9.193], [1.605, 7.204, 3.961], [9.021, 4.809, 0.763], [3.4, 10.624, 8.221], [3.178, 11.324, 3.54], [1.964, 9.639, 5.729], [5.94, 7.365, 3.06], [9.555, 1.044, 2.728], [10.752, 6.339, 7.148], [7.057, 2.753, 2.175], [10.766, 5.303, 4.282]]}}, "run_times": ["melt and quench on the learned potential PET-MAD-S 1.6 (with VASP's single points, to correct its pressure), 6 runs (97 to 100 atoms): 5,205 to 7,462 s each on 4 vCPUs (AMD EPYC).", "r²SCAN+rVV10 relaxation in VASP, 6 runs (97 to 100 atoms): 252 to 436 s each on 16 vCPUs (AMD EPYC, Intel Xeon).", "r²SCAN response to a field in VASP, 4 runs (100 atoms): 1,079 to 1,565 s each on 16 vCPUs (AMD EPYC, Intel Xeon).", "r²SCAN response to a field in VASP (again, by damped steps, as the Born charges had missed their sum rule) (100 atoms): 1,657 s on 16 vCPUs (AMD EPYC).", "r²SCAN+rVV10 force constants in VASP, 4 runs (100 atoms): 484 to 626 s each on 16 vCPUs (AMD EPYC).", "r²SCAN+rVV10 elastic constants in VASP, 6 runs (97 to 100 atoms): 598 to 1,862 s each on 16 vCPUs (AMD EPYC, Intel Xeon).", "HSE06 levels in VASP, 4 runs (100 atoms): 139 to 189 s each on 16 vCPUs (AMD EPYC, Intel Xeon).", "r²SCAN optical spectrum in VASP, 4 runs (100 atoms): 444 to 626 s each on 16 vCPUs (AMD EPYC, Intel Xeon)."]}